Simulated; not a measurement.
{"formula": "TiSe2", "space_group": "P-3m1", "property": "the electronic and static permittivities, Born charges and optical vibrations at Γ", "method": {"name": "the dielectric response, starting from the crystal as relaxed in r²SCAN0", "program": "our DFT code", "as_run": ["Our DFT code calculated the response to a field and the vibrations at Γ by perturbation theory in r²SCAN0, for the relaxed crystal."], "in_general": "Perturbation theory gives the electronic permittivity and, except in most magnets, the Born charges. Where it can't take the ground state's functional, another stands in. Harmonic vibrations give the ions' part. Against measurements, r²SCAN's electronic permittivity was typically 5% off (HSE06's 2%), at worst 31% high or 66% low, and the top frequency 3%. Across 120 crystals, r²SCAN's static permittivity was typically 4% off below 20, and 21% above. Our DFT code gives the electrons' response and force constants. A repeat uses VASP. Our own scripts take slopes where runs give only forces or Berry phases, impose symmetry and sum rules, find the modes, and apply Gonze and Lee's formulas."}, "notes": ["Our DFT code calculated the response to a field and the vibrations at Γ by perturbation theory in r²SCAN0, for the relaxed crystal."], "caution": "Some of these results are doubtful; see the notes after them.", "structure": {"cell": {"a": 3.563, "c": 6.354}, "sites": [["Ti", "1a", 0, 0, 0], ["Se", "2d", "1/3", "2/3", 0.2355]], "relaxed_in": "r²SCAN0", "starting_structure": "a measured one from the Crystallography Open Database"}, "values": {"electronic_permittivity": null, "static_permittivity": null, "refractive_index": null, "birefringence": null, "lowest_optical_vibration_at_Γ_in_cm⁻¹": null, "highest_vibration_at_Γ_without_the_longitudinal_shift_in_cm⁻¹": null, "highest_vibration_at_Γ_with_the_longitudinal_shift_in_cm⁻¹": null}, "notes_on_the_results": {"notes": ["This tool's values are printed only as calculated, and are too unsure to count as results. The response to a field didn't converge with the k-points of our usual mesh, nor with those of a finer one.", "Electronic permittivity ε∞, with the ions held: 15.94 in the plane of a and b and 5.44 along c, with a mean of 12.44. Well below the gap and above the vibrations, the mean gives a refractive index of 3.527, and the birefringence is 1.660, with the lower index for a field along c.", "Born charges in e, as means over directions: Ti +5.78 (principal values +1.39, +7.98 and +7.98), Se −2.89 (principal values −3.99, −3.99 and −0.69).", "Static permittivity, with the ions free and the cell held: 152 in the plane of a and b and 5.78 along c, with a mean of 103. Of the 90.9 that the ions add to the mean, 90.8 comes from the vibration at 95 cm⁻¹ (kinetic energy 77% Ti and 23% Se). The polar vibrations' mean frequency, weighted by what each adds and taken over inverse squares, is 95 cm⁻¹.", "Optical vibrations at Γ, without the longitudinal shift, in cm⁻¹: 95* (×2), 150 (×2), 208, 330*. Those marked * are infrared-active. The lowest one's kinetic energy is 77% Ti and 23% Se, and the highest one's 77% Ti and 23% Se. With the field that a long polar wave brings, the highest frequency in any direction is 340 cm⁻¹."], "on_the_method": {"caveats": ["This tool's values are printed only as calculated, and are too unsure to count as results."]}}, "run_times": {"this_calculation": ["Our DFT code, r²SCAN0 DFPT Γ-point phonons with their ground state (3 atoms, 648 k-points): 3.4 min on 32 vCPUs (AMD EPYC).", "Our DFT code, r²SCAN0 single point (3 atoms, 144 k-points): 15 s on 16 vCPUs (Intel Xeon).", "Our DFT code, r²SCAN0 DFPT permittivity and Born charges with their ground state (3 atoms, 144 k-points): 92 s on 16 vCPUs (Intel Xeon).", "Our DFT code, r²SCAN0 DFPT permittivity and Born charges with their ground state (3 atoms, 576 k-points): 3.2 min on 32 vCPUs (Intel Xeon).", "Together these used 4.0 vCPU-hours."]}}